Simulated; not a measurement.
{"formula": "La2CuS4", "space_group": "P2_1/c", "property": "lattice thermal conductivity", "of": {"temperature_K": 300}, "method": {"name": "the phonons' Boltzmann equation with three-phonon, four-phonon and isotope scattering, and wave-like tunnelling between branches, on forces from r²SCAN", "program": "The DFT code, phono3py 4.13 and FourPhonon 1.3, with our own scripts for the force constants", "known_error": "In our test of r²SCAN near 300 K on 7 crystals with such strongly damped phonons, it was typically a factor of 1.4 from the measured value, and mostly too low."}, "notes": ["The conductivity is a mean over directions, for the perfect lattice as it is at 0 K, whether or not that survives to this temperature.", "The force constants were fitted to the forces in 70 randomly displaced supercells, with Born charges found by perturbation theory with r²SCAN.", "The strongest bonds set the cubic forces' share, which says little of a loosely held atom.", "The carriers' medians are weighted by the heat that each mode carries, and that of the free path needn't be the product of the other two. These medians follow whichever modes still carry the heat, so more scattering can raise them.", "Branches are counted from the lowest at each wavevector.", "The phonons' mesh has 175 wavevectors, and a listed mode's share of the heat is that of all its equivalent wavevectors together. The modes nearest Γ also stand for the longer waves that the mesh misses, so their shares, and those of the lowest frequencies, depend on the mesh. The four-phonon rates are sampled at random, so the lifetime and share of a mode that is scattered mostly that way can be far off.", "Tunnelling between branches is in the conductivity, and is left out of the shares of the heat and of the medians.", "An element's sites are numbered in the order in which the structure lists them.", "Wavevectors q are in the reciprocal axes of the conventional cell.", "The remaining notes are on the crystal's structure and ground state.", "r²SCAN puts Cu's and Ag's filled d levels too high, so such a compound's gap is typically 0.6 to 1.1 eV too narrow, and can close."], "caution": "Some of these results are doubtful; see the notes after them.", "structure": {"cell": {"a": 7.76, "b": 7.584, "c": 10.919, "beta": 104.66}, "sites": [["La", "4e", 0.0295, 0.1251, 0.3249], ["La", "4e", 0.4404, 0.2021, 0.139], ["Cu", "4e", 0.1776, 0.6163, 0.4959], ["S", "4e", 0.0539, 0.2123, 0.5867], ["S", "4e", 0.2527, 0.605, 0.707], ["S", "4e", 0.2903, 0.0675, 0.875], ["S", "4e", 0.3897, 0.5548, 0.0259]], "relaxed_in": "r²SCAN", "starting_structure": "a measured one from the Crystallography Open Database"}, "values": {"conductivity_W_per_m_K": 0.58, "conductivity_by_axis_W_per_m_K": {"a": 0.52, "b": 0.64, "c": 0.56}, "principal_conductivities_W_per_m_K": [0.5, 0.59, 0.64], "isotopically_pure_conductivity_W_per_m_K": 0.58, "conductivity_in_100_nm_grains_W_per_m_K": 0.53, "conductivity_by_axis_within_one_100_nm_grain_W_per_m_K": {"a": 0.49, "b": 0.57, "c": 0.52}, "frequency_below_which_heat_is_carried_in_100_nm_grains_cm-1": {"50%": 39, "90%": 202}, "percent_of_heat_by_the_lowest_three_branches_in_100_nm_grains": 53, "lattice_thermal_diffusivity_mm2_per_s": 0.33, "isochoric_heat_capacity_MJ_per_m3_K": 1.73, "heat_carriers": {"median_free_path_nm": 5.8, "median_speed_km_per_s": 1.9, "median_lifetime_ps": 3.5, "percent_of_heat_capacity_that_carries_half_the_heat": 0.42}, "frequency_below_which_heat_is_carried_cm-1": {"50%": 34, "90%": 169}, "percent_of_heat_by_frequency_cm-1": {"0 to 25": 21, "25 to 50": 43, "50 to 75": 7, "75 to 100": 9, "100 to 125": 5, "125 to 150": 4, "150 to 175": 2, "175 to 200": 1, "200 to 225": 3, "225 to 250": 3, "over 250": 3}, "percent_of_heat_by_branch": {"1": 18, "2": 21, "3": 20, "4": 1, "5": 1, "6": 1, "7 to 84": 36}, "modes_that_carry_the_most_heat": [{"branch": 3, "at": "q = (0, 0, 1/5)", "equivalent_wavevectors": 2, "frequency_cm-1": 27, "speed_km_per_s": 4.1, "lifetime_ps": 13, "percent_of_heat": 8.0}, {"branch": 3, "at": "q = (0, 1/7, 0)", "equivalent_wavevectors": 2, "frequency_cm-1": 29, "speed_km_per_s": 4.2, "lifetime_ps": 9.2, "percent_of_heat": 6.0}, {"branch": 1, "at": "q = (0, 1/7, 0)", "equivalent_wavevectors": 2, "frequency_cm-1": 16, "speed_km_per_s": 2.4, "lifetime_ps": 26, "percent_of_heat": 5.8}, {"branch": 2, "at": "q = (1/5, 1/7, 0)", "equivalent_wavevectors": 4, "frequency_cm-1": 26, "speed_km_per_s": 2.2, "lifetime_ps": 8.3, "percent_of_heat": 3.4}, {"branch": 2, "at": "q = (1/5, 1/7, −1/5)", "equivalent_wavevectors": 4, "frequency_cm-1": 27, "speed_km_per_s": 2.2, "lifetime_ps": 8.3, "percent_of_heat": 3.2}, {"branch": 2, "at": "q = (0, 1/7, 0)", "equivalent_wavevectors": 2, "frequency_cm-1": 17, "speed_km_per_s": 2.6, "lifetime_ps": 13, "percent_of_heat": 3.0}, {"branch": 2, "at": "q = (0, 0, 1/5)", "equivalent_wavevectors": 2, "frequency_cm-1": 16, "speed_km_per_s": 2.3, "lifetime_ps": 15, "percent_of_heat": 2.8}, {"branch": 3, "at": "q = (1/5, 0, 0)", "equivalent_wavevectors": 2, "frequency_cm-1": 39, "speed_km_per_s": 3.7, "lifetime_ps": 3.9, "percent_of_heat": 2.8}], "heat_capacity_weighted_anharmonic_linewidth_percent_of_frequency": 5.7, "that_linewidth_without_four_phonon_scattering_percent": 3.8, "cubic_forces_at_classical_thermal_displacements_percent_of_harmonic": 20, "four_phonon_percent_of_heat_carrying_phonons_scattering": 24, "tunnelling_percent_of_conductivity": 44}, "ground_state": {"method": "r²SCAN", "program": "dft", "energy_above_hull_meV_per_atom": 1, "magnetic_order": "none"}, "notes_on_the_results": {"notes": ["The direction of the lowest principal value lies 23° from a.", "The conductivity would be 26% higher without four-phonon scattering, and unchanged in the relaxation-time approximation.", "Our own correction for the longest sound waves, which phono3py's mesh samples poorly, gives 10% of the conductivity.", "The grains' walls are taken to scatter every phonon. The conductivity in grains includes 0.25 W/(m K) of tunnelling, which was calculated again with the walls' scattering added to the modes' widths. The values by axis within one grain include tunnelling.", "Tunnelling isn't calculated again for the mean values without four-phonon scattering and with one isotope of each element, but is held at 0.25 W/(m K).", "By the fitted force constants, the lowest optical mode at Γ is 39 cm⁻¹, with 73% of its kinetic energy on Cu and 23% on La (12% on La2 and 11% on La1); and the lowest mode of the waves that double the cell, at q = (0, 0, 1/2), is 27 cm⁻¹, with 54% of its kinetic energy on La (36% on La2 and 18% on La1), 28% on Cu and 17% on S. Under 40 cm⁻¹ the fit can be off by tens of cm⁻¹, and can hide a weak instability. A mode can be low because its atoms are heavy, so these shares needn't show which atom is held most loosely.", "At 300 K its phonons are strongly damped. Heat then also shifts their frequencies, which is left out, and can change the value by a third or more.", "A separate calculation of its harmonic spectrum, by frozen waves, found no imaginary mode at its own wavevectors.", "The remaining notes are on the crystal's structure and ground state.", "Learned potentials relaxed some other structures of this formula and put them higher, and DFT didn't calculate them, so one may still be lower."]}, "run_times": {"this_property": ["Drawing of randomly displaced supercells: 4 s on 4 vCPUs (AMD EPYC).", "r²SCAN single point, 74 runs: from 17 s (140 atoms, 2 k-points) to 3.2 min (140 atoms, 2×2×2 k-mesh) on 16 vCPUs, summing to 67 min.", "r²SCAN DFPT permittivity and Born charges with their ground state (28 atoms, 24 k-points, further k-points of its own for the field's response): 41 s on 16 vCPUs (AMD EPYC).", "phono3py and FourPhonon, phonon Boltzmann transport with three-phonon scattering and randomly sampled four-phonon processes, after a fit of force constants to given forces (28 atoms, 175 three-phonon q-points): 9.4 min on 16 vCPUs (AMD EPYC).", "Together these used 21 vCPU-hours."]}}